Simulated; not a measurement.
{"film": "amorphous InGaZnO₄ (cooled at 3 K/ps)", "defect": "one H in an oxygen vacancy", "series": "Single H atoms in oxygen vacancies in amorphous InGaZnO₄ (cooled at 3 K/ps), from site to site", "method": "Plane-wave PAW DFT in our DFT code, at the one k-point (¼, ¼, ¼) and at the film's own fixed lattice. r²SCAN found the structures, with the middle of a smooth cutoff at 330 eV in the searches and then at 540 eV. HSE06, DD-PBE0 and HISS are single points at those structures, at 510 eV. DD-PBE0 has 1/ε∞ = 0.275 of exact exchange, by the film's calculated ε∞, and HISS is a double range-separated hybrid. An even number of electrons was relaxed without spin, and then tested for a lower magnetic state in r²SCAN, but in the hybrids only at saddles with a narrow gap. \"HSE06, relaxed\" is no single point, but has each structure converged again in HSE06. At each charge DFT relaxed starting structures about the site, and for a full shell that stayed there a learned potential proposed more. The lowest form at the site was taken, which needn't be the lowest in the cell. Where hops were searched, it then settled, step by step, into any lower minimum that it reaches with its electrons kept, either over less than 0.2 eV or, if that minimum is no hop away, by a way no higher than its lowest hop. Values are for the settled form unless they say otherwise. Only forms with the H on metal were searched, and a hydroxyl beside trapped electrons may lie lower. Further electrons count as the defect's if a metal within 4.2 Å of the H has a good share of them, so their trap may be a new bond beside it. Some starts at −1 moved metals or an O by 1 to 3 Å to make room for one, and how fast such a form arises is unknown. The learned potential followed up only the first round of those starts, and only where that gave a new or lower form. A formation energy has the Fermi level at the conduction edge, counts O from ½O₂ and H from ½H₂ at rest, and has Kumagai and Oba's correction for a charge's images. A level (q/q′) is the Fermi level at which those charges tie. Levels are counted from the same method's conduction edge in the perfect cell, with its atoms at rest, so a negative one is in the gap and a positive one in the band. That edge is at Γ, from a 2×2×2 mesh. Electrons that spread over more than a quarter of the atoms are the band's, and give no value. Atoms' shares and charges, lengths and harmonic wavenumbers are r²SCAN's. A free energy adds the ideal gas and three modes for each atom that comes or goes, and no other change in the film's vibrations or edges. To see whether the glass itself had relaxed, each full shell's form was undone, with any missing O put back in the best of up to 25 holes. A form one hop away wasn't, and may include such a gain. It's the end of one of the lowest few hops, and others may end lower. In, Ga and Zn count as bonded to O within 2.65, 2.35 and 2.5 Å, and to H within 2.45, 2.2 and 2.25. A bond to O is broken or made if it passes that by 0.15 Å on both sides. Coordinates are in Å from the O, the vacant site, the H or the middle of two H.", "film's_making": "The film is modelled by 8 cubic, periodic and stoichiometric cells of 168 atoms, with no surface and no hydrogen of their own. A learned potential cooled each from a melt, at 3 K/ps from 1,900 to 700 K, at no pressure. r²SCAN relaxed the cells to zero pressure, though a cube keeps a shear stress of about 1 GPa, and aged them: it put a vacancy (neutral, and +2) or a proton at each O, or a hydride beside each metal atom, relaxed, undid that and relaxed again, and kept any form that was over 0.04 eV lower with no O–O or metal–metal bond. A wider search can still find lower ones. A sputtered or ALD film isn't made so, and its structure may differ.", "known_errors": "At 34 sites r²SCAN's search was repeated with twice the effort and another seed. Of their 60 forms, 49 kept their energy within 0.05 eV. Seven came out lower, by up to 0.4 eV (about 30% of r²SCAN's gap), and four higher, by up to 0.75. Forms in five compositions were relaxed again in cells eight times as large, in r²SCAN at the lower cutoff and with no new search. Some bare vacancies then gave their electrons to the band, and fell by 0.4 to 1.5 eV (30% of r²SCAN's gap or more), so the small cell can hold forms that a film wouldn't. They were all three neutral ones whose filled level lay within 0.3 eV of the conduction edge, three of 13 from there to 0.7, and seven of nine at +1 within 0.6, but none of 13 deeper forms. With electrons kept at the defect, 39 levels moved by 0.05 eV (root mean square; 4% of that gap), and 81 formation energies by 0.06, but 20 others, in which more than five atoms move over 0.5 Å, by 0.18 (15%). At the same structures, 16 r²SCAN levels differed in VASP by 0.04 eV, and 40 formation energies by 0.07 (root mean squares; 3 and 5% of the gap). From each method's conduction edge, 29 levels lay on average 0.57 eV higher in r²SCAN than in the RPA with G₀W₀'s edge, and 0.40 higher in HSE06 (19 and 14% of G₀W₀'s gap). DD-PBE0's and HISS's differed from the RPA's by 2 and 5% of it (root mean squares), though their gaps are 17% wider. Those tests were made before starts that rearrange the film were added at −1. With about twice the starts, that form's energy then stayed within 0.05 eV at 11 of 16 sites, fell at two, by up to 0.7 eV (about half of r²SCAN's gap), and rose at three, by up to 0.5. In cells eight times as large, 20 forms with two electrons trapped beside one H were relaxed again too. Five of the nine whose filled level lay over r²SCAN's conduction edge or within 0.3 eV of it gave them to the band, but none of 11 deeper ones. With their electrons kept, their levels moved by 0.05 eV (root mean square; 3% of r²SCAN's gap). ", "lab_check": "We found no measured thermodynamic level or formation energy of this defect in an amorphous film, so those and their trends with composition are unchecked. In crystalline ZnO, r²SCAN makes H on an O site a shallow donor, as is observed. Five of hydrogen's harmonic wavenumbers in crystalline ZnO and In₂O₃ were 5.3% from measured ones in r²SCAN (root mean square, with the stretches' anharmonicity taken out), which just misses our bar of 5%. This defect's two were 8% low and 5% high. HSE06's gap of amorphous InGaZnO₄ is 21% under measured ones, and DD-PBE0's and HISS's are 8 to 9% over.", "cell": {"atoms": "In24 Ga24 Zn24 O96", "side_Å": 12.9, "film's_density_g/cm³": 5.88}, "site": "cell 7, site 75 (In3), an O that was chosen at random, apart from its cell's others", "that_O_in_the_perfect_film": {"its_metals_(and_how_many_O_each_has)": "In at 2.06 Å (5 O), In at 2.09 Å (6 O), In at 2.10 Å (6 O)", "Bader_charge_e": -1.28, "electron's_potential_energy_over_the_mean_at_O_eV": 0.42, "atoms_within_3.5_Å_xyz": "O 0.00 0.00 0.00; In 0.88 0.59 1.77; In -1.67 1.25 0.06; In 0.13 -1.90 -0.88; Zn 2.51 0.36 -1.15; O 2.71 0.41 0.89; O -0.65 2.31 1.66; O -2.73 -0.25 -1.04; O 2.10 -1.50 -1.53; O -2.39 -0.13 1.90; O 1.82 2.19 -1.25; O 0.12 -1.10 2.95; O -1.73 -2.64 -0.11; O -1.35 2.43 -1.62; O 1.20 -2.91 0.84; Ga -2.96 -1.58 0.74"}, "cell's_gap_eV": {"r²SCAN": 1.55, "HSE06": 2.64, "DD-PBE0": 3.58, "HISS": 3.56, "HSE06, relaxed": 2.7}, "calculated_static_permittivity_in_the_correction": 12.8, "charges": [{"charge": "+1", "starting_structures": "27", "hydrogen_is": "H on metal", "hydrogen": [{"nearest_O_Å": 2.829, "its_metals": "In at 2.02 Å (4 O), In at 2.13 Å (5 O), In at 2.21 Å (5 O)", "Bader_charge_e": -0.49}], "from_the_chosen_site_Å": 0.13, "film's_change": {"furthest_move": "O by 0.19 Å"}, "atoms_within_3.5_Å_xyz": "H 0.00 0.00 0.00; In 0.91 0.68 1.66; In -1.68 1.32 0.01; In 0.18 -1.95 -1.04; O 2.70 0.35 0.77; O -0.58 2.33 1.54; O -2.62 -0.21 -1.13; O -2.33 -0.08 1.74; O 0.14 -1.03 2.75; Zn 2.62 0.40 -1.28; O 2.10 -1.44 -1.64; O 1.77 2.16 -1.22; O -1.65 -2.59 -0.21; O 1.24 -2.87 0.69; O -1.30 2.44 -1.67; Ga -2.93 -1.54 0.61", "H's_wavenumbers_cm⁻¹": [1008, 880, 705], "formation_energy_eV": {"r²SCAN": 3.29, "HSE06": 3.32, "DD-PBE0": 3.75, "HISS": 3.96, "HSE06, relaxed": 3.36}, "of_which_the_images'_correction_in_r²SCAN_eV": 0.13, "a_lower_form_one_hop_away": {"hop": "from H on metal to a hydroxyl", "barrier_in_r²SCAN_eV": 1.57, "formation_energy_eV": {"r²SCAN": 3.19, "HSE06": 3.07, "DD-PBE0": 3.5, "HISS": 3.73, "HSE06, relaxed": 3.1}}, "to_add_for_a_free_energy_eV": {"for its O, against 0.2 bar of O₂": {"100 °C": -0.39}, "for its H, against 0.05 bar of H₂": {"100 °C": 0.28}, "note": "Those two gases can't be in equilibrium together. In H₂, water sets a far lower potential for O, which wasn't calculated."}}, {"charge": "0", "starting_structures": "12, of which 6 gave electrons to the conduction band", "hydrogen_is": "H on metal", "hydrogen": [{"nearest_O_Å": 2.766, "its_metals": "In at 1.97 Å (5 O), In at 2.11 Å (5 O), In at 2.33 Å (3 O)", "Bader_charge_e": -0.48}], "trapped_electrons": {"of_the_highest_filled_level": "In with 3 O has 33% (and gains 0.59 e)"}, "from_the_chosen_site_Å": 0.17, "film's_change": {"furthest_move": "O by 1.43 Å", "move_over_0.5_Å": "1 O and 1 Zn", "bonds_broken": "1 In–O and 1 Zn–O", "bonds_made": "1 Zn–O"}, "trapped_electrons'_Kohn–Sham_level_eV": {"r²SCAN": -0.49, "HSE06": -1.07, "DD-PBE0": -1.92, "HISS": -1.65, "HSE06, relaxed": -1.06}, "formation_energy_eV": {"r²SCAN": 4.33, "HSE06": 4.21, "DD-PBE0": 4.25, "HISS": 4.61, "HSE06, relaxed": 4.21}}, {"charge": "−1", "starting_structures": "114, of which 72 gave electrons to the conduction band, 10 went to another place or bonding and 2 trapped their charge elsewhere in the film", "hydrogen_is": "H on metal", "hydrogen": [{"nearest_O_Å": 2.697, "its_metals": "In at 1.90 Å (5 O), In at 2.06 Å (5 O)", "Bader_charge_e": -0.49}], "trapped_electrons": {"of_the_highest_filled_level": "In with 3 O has 30% (and gains 0.94 e), Ga with 4 O has 9% (and gains 0.20 e)", "closest_of_those_metals": "In–Ga at 2.76 Å, against 3.15 in the perfect film"}, "from_the_chosen_site_Å": 0.32, "film's_change": {"furthest_move": "O by 1.59 Å", "move_over_0.5_Å": "1 O and 1 Zn", "bonds_broken": "1 In–O and 1 Zn–O", "bonds_made": "2 Zn–O"}, "atoms_within_3.5_Å_xyz": "H 0.00 0.00 0.00; In 0.23 -1.79 -0.60; In -1.52 1.31 0.46; In 0.98 0.55 2.35; O -2.59 -0.13 -0.75; Zn 2.70 0.46 -0.81; O 2.22 -1.38 -1.20; O -1.63 -2.54 0.16; O -1.22 2.52 -1.18; O 2.73 0.59 1.22; O -2.23 -0.06 2.13; O 1.93 2.25 -0.92; O -0.52 2.47 1.92; O 1.24 -2.76 1.17; O -0.68 -1.95 -2.58; Ga -2.88 -1.47 0.99; Ga -2.41 -1.36 -2.14", "H's_wavenumbers_cm⁻¹": [1264, 822, 593], "trapped_electrons'_Kohn–Sham_level_eV": {"r²SCAN": -0.45, "HSE06": -1.05, "DD-PBE0": -1.9, "HISS": -1.57, "HSE06, relaxed": -1.12}, "formation_energy_eV": {"r²SCAN": 4.29, "HSE06": 3.87, "DD-PBE0": 3.51, "HISS": 3.95, "HSE06, relaxed": 3.82}, "of_which_the_images'_correction_in_r²SCAN_eV": 0.08, "to_add_for_a_free_energy_eV": {"for its O, against 0.2 bar of O₂": {"100 °C": -0.39}, "for its H, against 0.05 bar of H₂": {"100 °C": 0.28}, "note": "Those two gases can't be in equilibrium together. In H₂, water sets a far lower potential for O, which wasn't calculated."}}], "level_(+1/−1)_from_the_conduction_edge_eV": {"r²SCAN": 0.5, "HSE06": 0.27, "DD-PBE0": -0.12, "HISS": -0.01, "HSE06, relaxed": 0.23}, "that_level_with_the_lower_forms_one_hop_away_eV": {"r²SCAN": 0.55, "HSE06": 0.4, "DD-PBE0": 0.01, "HISS": 0.11, "HSE06, relaxed": 0.36}, "stable_charge_at_the_conduction_edge,_before_any_hop": {"r²SCAN": "+1", "HSE06": "+1", "DD-PBE0": "−1", "HISS": "−1", "HSE06, relaxed": "+1"}, "those_methods_agree_on_it": false, "formation_energy_of_this_site's_vacancy_with_no_H,_before_any_settling_elsewhere,_by_charge_eV": {"+2": {"r²SCAN": 3.92, "HSE06": 4.17, "DD-PBE0": 5.04, "HISS": 5.35, "HSE06, relaxed": 4.23}, "0": {"r²SCAN": 3.6, "HSE06": 3.36, "DD-PBE0": 3.43, "HISS": 3.83, "HSE06, relaxed": 3.35}}, "energy_of_filling_it_from_H₂,_for_each_H,_with_electrons_at_the_conduction_edge_eV": {"from charge 0 to +1": {"r²SCAN": -0.31, "HSE06": -0.04, "DD-PBE0": 0.33, "HISS": 0.13, "HSE06, relaxed": 0.01}, "from charge +2 to +1": {"r²SCAN": -0.63, "HSE06": -0.85, "DD-PBE0": -1.29, "HISS": -1.39, "HSE06, relaxed": -0.87}}, "notes": ["At charge 0, in r²SCAN, the highest filled level lies over the conduction edge or within 0.6 eV of it, so in a larger cell the band may take its electrons.", "In DD-PBE0 and HISS, the other charge is the stable one after that hop."], "note_on_the_runs": "A run of rough relaxations has up to four, with the time of all and the steps of the longest.", "run_times": ["rough r²SCAN relaxations of a search, in our DFT code, 14 runs (168 atoms): 75 to 343 s each on 8 vCPUs (AMD EPYC).", "relaxations with a learned potential, and not DFT, 2 runs (168 atoms): 7 to 8 s each on one shared H100.", "rough r²SCAN relaxations of a search, in our DFT code, 59 runs (168 atoms): 98 to 2,482 s each on 4 vCPUs (AMD EPYC, AMD EPYC 9755, Intel Xeon).", "r²SCAN relaxation and single point, in our DFT code, 5 runs (168 atoms): 175 to 636 s each on 8 vCPUs (AMD EPYC, AMD EPYC 9755, Intel Xeon).", "single points in HSE06, DD-PBE0, HISS, with the search for lower states, in our DFT code, 3 runs (168 atoms): 43 to 93 s each on one H100.", "HSE06 relaxation and single point, in our DFT code, 3 runs (168 atoms): 24 to 53 s each on one H100.", "single points in HSE06, DD-PBE0, HISS, with the search for lower states, in our DFT code, 2 runs (168 atoms): 39 to 48 s each on one H200.", "HSE06 relaxation and single point, in our DFT code, 2 runs (168 atoms): 23 to 33 s each on one H200.", "r²SCAN force constants by finite differences, in our DFT code, 3 runs (168 atoms): 209 to 440 s each on 8 vCPUs (AMD EPYC, AMD EPYC 9755).", "the molecule O₂ in each method, in our DFT code (2 atoms): 256 s on 8 vCPUs (AMD EPYC).", "the molecule H₂ in each method, in our DFT code (2 atoms): 149 s on 8 vCPUs (AMD EPYC).", "single points in r²SCAN, HSE06, DD-PBE0, HISS, with the search for lower states, in our DFT code (168 atoms): 124 s on one H200.", "single points in HSE06, with the search for lower states, in our DFT code (168 atoms): 36 s on one H200."]}